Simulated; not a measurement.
{"formula": "NaCe3Br8", "space_group": "R-3m", "property": "relaxed structure and formation energy", "method": {"name": "r²SCAN+U (U = 1 eV on Ce)", "program": "dft", "known_error": "On oxides and halides of Ce and uranium in our tests, it missed measured formation enthalpies by 0.04 eV per atom on average. Its competing phases and elements may have used any of our builds. Put on one zero, their energies agreed within 0.13 meV per atom in nine of ten, but about one magnetic run in fifty ended in another state."}, "notes": ["A learned potential took the relaxation's first steps, and DFT finished it. No distortion of lower symmetry was looked for, except any that an order of spins or orbitals brings, so the crystal may be unstable against one.", "The hull is built from a list of measured and predicted phases of these elements, in the same method. Most of those were relaxed by a learned potential and then loosely by DFT, which in a few left the potential's cell as it was.", "The energies of the metals with a U, and of O₂, F₂ and Cl₂, each have a shift that is fitted to measured formation enthalpies.", "The states at the Fermi level are averaged over about 0.1 eV.", "A label such as Br1 counts that element's sites, in the structure's order.", "The formation energy is relative to bcc Na, Ce's fitted energy and solid Br₂.", "Our list of phases has no other structure of this formula, so none was compared.", "The electrons with a U may settle in several states, and this is the lowest that a search found in this cell. The moment on Ce is the spin alone, without the orbital moment, which opposes the spin and is usually larger.", "r²SCAN+U can choose the wrong magnetic order, or give one to a crystal that really has none."], "caution": "Some of these results are doubtful; see the notes after them.", "structure": {"cell": {"a": 8.429, "c": 21.161}, "sites": [["Na", "3a", 0, 0, 0], ["Ce", "9d", 0.5, 0, 0.5], ["Br", "6c", 0, 0, 0.2556], ["Br", "18h", 0.1659, 0.8341, 0.0838]], "relaxed_in": "r²SCAN+U (U = 1 eV on Ce)", "before_relaxation": {"source": "a calculated one from the Alexandria database", "space_group": "R-3m", "cell": {"a": 8.349, "c": 21.829}, "sites": [["Na", "3a", 0, 0, 0], ["Ce", "9d", 0.5, 0, 0.5], ["Br", "6c", 0, 0, 0.251], ["Br", "18h", 0.1648, 0.8352, 0.0856]]}}, "values": {"formation_energy_eV_per_atom": -2.024, "energy_above_hull_meV_per_atom": 70, "band_gap_eV": 0.0, "states_at_fermi_level_per_eV_per_atom": 0.75, "unenhanced_sommerfeld_coefficient_mJ_per_K2_per_mol_of_atoms": 1.77, "density_g_per_cm3": 4.14, "volume_Å3_per_atom": 36.17, "magnetic_order": "ferromagnetic", "kind_of_order_is_decided_in_this_method": false, "net_moment_μB_per_formula_unit": 5.0, "dimensions_of_bonding": 3, "is_polar": false, "nearest_neighbours_Å": {"Ce–Br": 2.99, "Na–Br": 3.0}, "neighbours": {"Na": "6 Br at 3.00 Å [NaBr₆ octahedron]", "Ce": "6 Br (4 at 2.99 and 2 at 3.08 Å) [CeBr₆ octahedron]", "Br1": "3 Ce at 3.08 Å", "Br2": "2 Ce at 2.99 Å and 1 Na at 3.00 Å"}, "lowest_mixture_of_other_formulas": [{"formula": "Ce2Br5", "space_group": "P2_1/m", "share_of_atoms": 0.583, "formation_energy_eV_per_atom": -2.192, "structure_is_from": "the Materials Project"}, {"formula": "CeBr2", "space_group": "P6_3/mmc", "share_of_atoms": 0.25, "formation_energy_eV_per_atom": -2.057, "structure_is_by_analogy": true}, {"formula": "NaBr", "space_group": "Fm-3m", "share_of_atoms": 0.167, "formation_energy_eV_per_atom": -1.807, "structure_is_from": "the Materials Project"}], "energy_above_that_mixture_meV_per_atom": 70}, "notes_on_the_results": {"notes": ["Through its 6 Br, Na shares edges with 6 Ce. Through its 6 Br, Ce shares edges with 2 Na and 4 Ce.", "The magnetic order is undecided, since the lowest states are too close to rank with confidence.", "Occupations of the f shells' natural orbitals, out of 1 for each spin, with U = 1 eV on Ce: Ce, majority 0.99, 0.30, 0.02, 0.01, 0.00 × 3 and minority 0.01 × 3, 0.00 × 4.", "The crystal comes out as a metal with its U, which suits insulators: a U favours moments, and an order of charges or orbitals that would open a gap can be missed."]}, "run_times": {"relaxation_and_ground_state": ["The learned potential PET-MAD, first guess at the structure, which DFT may not use (12 atoms): 13 s on 4 vCPUs (AMD EPYC).", "r²SCAN+U single point, 6 runs (12 atoms): from 17 s (4×4×4 k-mesh, light settings) to 2.7 min (4×4×4 k-mesh, spin-polarised, light settings) on 4 vCPUs (AMD EPYC), summing to 4.6 min.", "r²SCAN+U single point, 6 runs (spin-polarised, light settings): from 27 s (12 atoms, 4×4×4 k-mesh) to 4.5 min (48 atoms, 16 k-points) on 16 vCPUs, summing to 10 min.", "r²SCAN+U single point (48 atoms, 64 k-points, spin-polarised): 20 min on 32 vCPUs (Intel Xeon).", "r²SCAN+U search for the lowest filling of the orbitals, 2 runs (12 atoms, 9 k-points, spin-polarised, light settings): 15 to 21 s each on 4 vCPUs (AMD EPYC).", "r²SCAN+U relaxation, 5 runs (spin-polarised): from 79 s (12 atoms, 108 k-points, 4 steps) to 3.0 min (12 atoms, 6×6×6 k-mesh, 7 steps) on 16 vCPUs, summing to 11 min.", "r²SCAN+U relaxation, with its SCF unconverged (48 atoms, 24 k-points, spin-polarised): 18 min on 16 vCPUs (Intel Xeon).", "r²SCAN+U relaxation, unfinished (48 atoms, 24 k-points, spin-polarised): 5.0 h on 32 vCPUs (Intel Xeon).", "r²SCAN+U single point with band energies, 2 runs (12 atoms, 256 k-points, spin-polarised): 54 s (bands at 3 k-points) and 2.0 min (bands at 65 k-points) on 16 vCPUs.", "Together these used 182 vCPU-hours."]}}